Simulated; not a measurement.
{"formula": "Na2PbI4", "space_group": "Cmmm", "property": "point defect", "of": {"defect": "Pb on Na's site"}, "method": {"name": "r²SCAN+rVV10 supercell at one k-point, searched from several starting structures in PBEsol, corrected for its size, and set against HSE06's band edges", "program": "VASP 6.6.1, with our DFT code for the band edges and the permittivity, and pydefect 0.10.1 for the correction"}, "notes": ["Charges from +3 to −3 were calculated, in a supercell of 56 atoms whose images lie 12.8 Å apart. There, at one mean-value k-point, away from Γ, VASP relaxed 23 defect structures with PBEsol, and then, with r²SCAN+rVV10, the best at each charge that the defect held. A relaxation stops, often at its first step in the second functional, once it is predicted to gain under 4 meV more in the first or 8 meV in the second, and that gain is counted. One that runs out of steps may have up to 50 meV left. The size correction (after Kumagai and Oba) uses a static permittivity of 6.7 to 13.7 by axis.", "The remaining notes are on the crystal's structure and ground state.", "Without spin–orbit coupling, the gap in r²SCAN+rVV10 of a halide of Tl or Pb is typically about 10% too narrow.", "With spin–orbit coupling a gap in r²SCAN+rVV10 is usually too narrow, so it needn't be nearer the real one than the gap without."], "caution": "Some of these results are doubtful; see the notes after them.", "values": {"host_band_gap_eV": 3.57, "stable_charges": null, "transition_levels": [{"charges": "+1/0", "above_valence_band_eV": null, "below_conduction_band_eV": null}, {"charges": "0/-1", "above_valence_band_eV": null, "below_conduction_band_eV": null}, {"charges": "-1/-2", "above_valence_band_eV": 3.04, "below_conduction_band_eV": 0.53}, {"charges": "-2/-3", "above_valence_band_eV": 3.54, "below_conduction_band_eV": 0.03}], "formation_energy_with_fermi_level_at_valence_band_top_eV": {"+1": -1.52, "0": null, "-1": 3.85, "-2": 6.9, "-3": 10.44}, "formation_energy_with_fermi_level_in_mid_gap_eV": null, "growth_for_these_energies": {"favours_the_defect": "most", "chemical_potentials_from_elements_at_0_K_eV": {"Pb": 0.0, "Na": -1.85}, "in_equilibrium_with": ["elemental Pb", "solid NaI from the Materials Project", "solid PbI₂ from the Materials Project"]}, "opposite_growth": {"chemical_potentials_from_elements_at_0_K_eV": {"Pb": -0.08, "Na": -1.88}, "in_equilibrium_with": ["I₂ gas at 1000 K and 1 bar", "solid NaI from the Materials Project", "solid PbI₂ from the Materials Project"], "adds_to_formation_energy_eV": 0.04}, "unpaired_electrons": {"+1": 0, "0": 1, "-1": 0, "-2": 1, "-3": 0}}, "structure": {"cell": {"a": 8.981, "b": 12.824, "c": 4.543}, "sites": [["Na", "4e", 0.25, 0.25, 0], ["Pb", "2c", 0.5, 0, 0.5], ["I", "4g", 0.2434, 0, 0], ["I", "4j", 0, 0.2481, 0.5]], "relaxed_in": "r²SCAN+rVV10", "starting_structure": "a calculated one from the Alexandria database"}, "ground_state": {"method": "r²SCAN+rVV10", "program": "our DFT code", "energy_above_hull_meV_per_atom": 2, "magnetic_order": "none"}, "notes_on_the_results": {"notes": ["Aligned by the mean electrostatic potential, HSE06's valence-band top lies 0.26 eV below r²SCAN+rVV10's, and its conduction-band bottom 0.12 eV above r²SCAN+rVV10's, whose gap is 3.18 eV with the supercell's settings. These values leave out spin–orbit coupling, which narrows the ground state's gap by 0.64 eV. Unless it is said below, a deep level stays put while those edges move, so its depth changes by that edge's shift.", "The charges' crossing (+1/−1) lies 2.69 eV above the valence-band top.", "At a charge of +1, it has 6 I at 3.22 to 3.25 Å, where Na had 6 I at 3.20 Å. At a charge of −1, it has 5 I at 3.09 to 3.76 Å and 2 Pb at 3.31 to 3.51 Å, where Na had 6 I at 3.20 Å (of which 1 I is now 4.19 Å away), and lies 1.1 Å off the site, and one I atom has moved 1.2 Å off its site. At a charge of −2, with one unpaired electron and 45% of the atoms' spin on one Pb, it has 3 I at 3.03 to 3.62 Å and 2 Pb at 3.16 Å, where Na had 6 I at 3.20 Å (of which 3 I are now 3.75 to 4.44 Å away), and lies 1.4 Å off the site, and one I atom has moved 1.3 Å away from the defect's site. At a charge of −3, it has 2 Pb at 3.01 Å and 3 I at 3.05 to 3.66 Å, where Na had 6 I at 3.20 Å (of which 3 I are now 3.99 to 4.54 Å away), and lies 1.5 Å off the site, and one I atom has moved 1.4 Å away from the defect's site. At a charge of 0 the defect has the localised electron. It is shared by two Pb, which close from 4.58 to 3.44 Å and hold 34% and 25% of its orbital.", "These energies put the crystal 2 meV per atom above its competing phases of other formulas, which is within the functional's error, so it is taken as level with them, which narrows the chemical potentials' range or fixes them.", "The following capture's numbers are only for information, and aren't settled, since the energy of one of its two charges isn't. At a charge of 0 the defect can capture a hole from the valence-band top, which frees 2.50 eV. The atoms then move, by 16.6 amu^½ Å in mass-weighted distance, and give 1.18 eV to phonons, so the emission peaks at 1.32 eV. Of that relaxation, 0.20 eV is the correction for the cell's size, mostly for the ions' polarisation beyond it. The motion and its forces are only those within the cell. By the forces that set off that motion, the phonons' mean energy is 8 meV, and so the Huang–Rhys factor is 150. That makes the band 0.23 eV wide at half its height in the cold, and 0.58 eV at 300 K. The two states' parabolas cross 0.37 eV up, which is the classical barrier to capture without light. Any error in HSE06's gap passes into these energies.", "That near the conduction-band bottom, and at so high a charge, (−2/−3) may not lie in the gap at all, given the error of the correction for the cell's size.", "At a charge of 0 the electron is loosely trapped. In our tests such ones came out up to 1.1 eV deeper than in HSE06, so that charge's energy and levels aren't settled. That charge may be the lowest in mid-gap, so the energy there isn't settled.", "These numbers aren't settled, and are only for information. The charges that came out stable are +1, 0, −1, −2 and −3. With the Fermi level at the valence-band top, the formation energy came out at 0.98 eV at a charge of 0. A localised carrier's energy is from an orbital of the distorted cell without it, and moves with its band edge from r²SCAN to HSE06. Counted from the valence-band top, the runs put the level (+1/0) at 2.50 eV and the level (0/−1) at 2.88 eV. In mid-gap the formation energy came out at 0.26 eV.", "I₂ is taken as no richer than at 1000 K and 1 bar, and all else is at 0 K. With the Fermi level less than 1.52 eV above the valence-band top, or less than 0.12 eV below the conduction-band bottom, its energy is below zero, so it would form until it had pushed the Fermi level back.", "The level (−2/−3) lies inside r²SCAN's own conduction band, and would leave the gap if it moved with that edge to HSE06's. By this method, the last electron at a charge of −2 and −3 is bound hardly more deeply, if at all, than one that traps itself in the perfect crystal, which gains 0.51 eV with its self-interaction avoided. So it may belong or pass to the host, and those charges may not be stable. Only the nearest neighbours are listed, so longer bonds may be left out. In such a compound of Pb, HSE06's gap may be too wide as well as too narrow, and the levels' depths err with it. The edges' error also passes into the formation energies of charged states, and of those with a shallow or localised carrier."], "on_the_method": {"known_error": "This sort of defect wasn't checked systematically, but donors' levels deeper than 0.1 eV were 0.4 eV from measured ones on average, and anion vacancies' 0.6 eV; formation energies were 0.5 eV off for Schottky and Frenkel pairs, nearly all in halides, and a like calculation of neutral oxygen vacancies was 0.8 eV off."}}, "run_times": {"this_property": ["Our DFT code, r²SCAN single point, 2 runs (7 atoms): 7 s (32 k-points) and 9 s (144 k-points) on 4 vCPUs (Intel Xeon).", "Our DFT code, r²SCAN single point with band energies, 3 runs (7 atoms): from 6 s (105 k-points, bands at 4 k-points) to 9 s (32 k-points, bands at 64 k-points) on 4 vCPUs, summing to 22 s.", "Our DFT code, HSE06 single point with band energies (7 atoms, 36 k-points, bands at 5 k-points): 66 s on 16 vCPUs (Intel Xeon).", "Our DFT code, r²SCAN DFPT Γ-point phonons, permittivity and Born charges with their ground state (7 atoms, 32 k-points, 150-point k-mesh for the density and further k-points of its own for the field's response): 26 s on 16 vCPUs (Intel Xeon).", "pydefect, finite-size charge corrections, 34 runs: 2 to 3 s each on 4 vCPUs, summing to 83 s.", "Its runs, timed or not, include those on the perfect crystal, and any on an element, but not those behind its hull of competing phases."]}}